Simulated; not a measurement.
{"title": "A matched pair for the selective deposition of Mo: Mo(NtBu)₂(NMe₂)₂, with EtOH as the inhibitor, on TiN(100) and on Al₂O₃", "precursor": "Mo(NtBu)₂(NMe₂)₂ [bis(tert-butylimido)bis(dimethylamido)molybdenum]", "inhibitor": "EtOH [ethanol]", "co-reactant": "H₂ [hydrogen]", "series": ["Selective deposition: each precursor, after EtOH [ethanol], on two surfaces. The first is bare TiN(100), and the second is amorphous Al₂O₃ with 7.2 OH per nm²", "Selective deposition: Mo(NtBu)₂(NMe₂)₂ [bis(tert-butylimido)bis(dimethylamido)molybdenum], after each inhibitor, on two surfaces. The first is bare TiN(100), and the second is amorphous Al₂O₃ with 7.2 OH per nm²"], "method": "Plane-wave PAW DFT, on periodic slabs. Learned potentials quenched any glass and proposed the poses and paths, and r²SCAN+rVV10 refined the lowest, so it gives the structures, bond lengths and charges. The other functionals' energies are single points on those structures, with hybrids only where the slab has a gap. A lower pose or path may exist, and only a few sorts of first reaction were searched. On a layer those were up to three sorts at what is left of the surface, and one attack on the inhibitor.", "known_errors": "Such calculations failed our test of whether they predict a measured selectivity. A kinetic rule, which we fixed beforehand, turned their energies into a call of growth on one surface, on the other, or with no selectivity. It was right for 22 of 50 published cases (44%), where always saying “no selectivity” is right for 25. Of the 25 selective cases it got 6 and had 3 backwards, and it called 9 of the other 25 selective. Where all the functionals agreed it was right for 19 of 38. On 24 further cases it got 11, as does that same guess. This tests the slabs, the energies and that rule together, and says nothing of any one energy's accuracy. The simpler comparisons of rates that are given here weren't tested themselves, and neither they nor the methods' agreement should be read as a forecast of whether or where a film grows. Each surface is one small, ideal patch, which is taken to stay as it is. A rate is that of the most reactive site that was found, however scarce, so a face with few such sites can seem as reactive as one with many. Steps, grain boundaries, dirt, later reactions, the precursor's decomposition in the gas and the growth of nuclei are left out, so a ratio of first steps' rates isn't a film's selectivity. This method's transition states missed our check against measurements: r²SCAN+rVV10 put 18 of 19, mostly of small molecules on silicon and metals, lower against the gas than experiments do, and was off by 0.38 eV on average (76% of their mean size, or 3.7 decades in a rate at 250 °C), and rev-vdW-DF2 by 0.30 eV (59%). A second check judged r²SCAN+rVV10's mean errors by pass marks that we fixed beforehand. Its measurements are mostly of small molecules, and its desorptions mostly of weakly bound ones, near 200 K. The 55 free-energy barriers to desorption from metals were 22% off, mostly too high, which passes, but is no better than guessing one value for all (rev-vdW-DF2 was 30% off, mostly too low, and misses). Without Au and Ag r²SCAN+rVV10's error is 32%, which would miss. The 31 on bare oxides and graphite were 18% off, which passes (rev-vdW-DF2 was 29% off, and misses). The 20 prefactors of desorption were 1.5 decades off, mostly too high, which only just passes, but is no better than guessing one value for all. The 16 free-energy barriers to a first reaction on metals were 26% off, mostly too low, which misses (rev-vdW-DF2 was 26% off, mostly too low, and misses). The 14 free-energy barriers to a layer's decomposition on metals were 51% off, mostly too high, which misses, and is no better than guessing one value for all (rev-vdW-DF2 was 50% off, and misses). The worst was four times too high, in a perfect layer that left its fragments no free site, and 3 more layers gave no value. The 10 chances that a precursor reacts at a collision were 4.2 decades off, too high in 8, which misses, and is no better than guessing one value for all (rev-vdW-DF2 was 4.0 decades off, too high in 8, and misses). About half of those references are our estimates from the dose that saturates a face, whereas the calculation is for its best site. The 12 chances that H₂ or CH₄ reacts at a collision with a metal were 1.6 decades off, too high in 12, which passes (rev-vdW-DF2 was 1.0 decades off, too high in 10, and passes). The 43 full layers' densities were 27% off, which misses. On metals the outcome was right for 42 of 43 molecules that react on heating, and 18 of 27 that leave whole, which misses. Another 5 of its slowest cases hadn't ended. No rate was checked for a precursor of Mo, Ru or Hf, on a native oxide, or for any precursor on a layer. The Al₂O₃ slab isn't in its lowest form. The values here count from the slab as it was prepared, unless they say otherwise.", "definitions": "Energies are electronic ones, in eV, with no zero-point term. A binding energy, a top and a reaction energy count from the surface and the molecule apart, and are negative where they lie lower. A reaction's top is its highest saddle, or what stands in for one, and its products may lie higher still. Its barrier is that top above the whole molecule's bound state, as it's given. No barrier was searched between that state and the gas or a path's start, so the desorption barrier is taken as the binding's size. A reaction's values are those of the site where its path was followed, and its product may lie lower at another. A table of the fastest reaction's rates takes each method's own fastest at each temperature. Where an earlier saddle is given, though, it does lie between the gas and the bound state, and the top is the highest after it. But on a layer each reaction's way in from the gas was followed too, and gives the top where it's the harder step. A layer's loss counts from the intact layer, with any co-reactant apart. It's that of one of the better-held molecules, so a weaker one may go sooner, and the last ones later. A method that has no value for it is given r²SCAN+rVV10's in the fates. Those and the uptakes are a freshly dosed layer's, before any co-reactant. A star marks what is bound to the surface, and ·H a molecule or ligand that has taken up a hydrogen.", "rates": {"about": "Rates are by transition-state theory, from each named method's energies on r²SCAN+rVV10's structures, with a value for each temperature. The spread is the range of the methods' logarithms. rev-vdW-DF2 and optB88-vdW are close kin, so their agreement shows little. Gases are ideal, with their translation, rigid rotation, symmetry number and spin. Calculated vibrations are r²SCAN+rVV10's harmonic ones, of the whole molecule and of the surface's light atoms that it engages. A small imaginary one counts as real, and any under 50 cm⁻¹ is raised to that. Estimated vibrations come from a rule of ours, which turns a gas's rigid motions into soft vibrations and is fitted to calculated ones, so their prefactors are only typical ones. On 919 calculated states, most of them outside that fit, it misses the free energy's thermal part by 12% on average (about 13-fold in a rate at 280 °C), and by far more with bulky ligands, so it's shifted to match a like calculated state where there is one. For a bulky precursor that is bonded or reacting on an insulator's layer, that shift instead comes from fits of ours to how tightly its structure is held, made on about 4,000 calculated states. With each face left out in turn, they miss those states' thermal part by 5% on average (about threefold in a rate at 250 °C). They're less sure in the most crowded states, and at a top that is no saddle. On a conductor's layer the same fits are used, and are less sure, since they were made on insulators. They're corrected there by half of their mean miss on the clean face, for that precursor or else for others. Every site is taken to cover 0.2 nm², to match the calculated one, to ignore its neighbours and to trap each molecule that strikes it while it's empty. Desorption follows from that by detailed balance. Where an earlier saddle lies between the gas and the bound molecule, desorption has to cross that too. “At once” marks a constant over kT/h, about 10¹³ s⁻¹, where this theory fails and no spread is given. A reaction's rate is how fast an unreacted site is converted for good, if that were its only reaction. A product can fall back until its by-product leaves, or until a further step uses it up, which is assumed to take a second. Only the time that a site spends unreacted is counted, so a rate can exceed that step's. A layer's group that leaves as a molecule counts as lost only once it's in the gas. An H atom that splits off an arriving molecule on a metal is assumed not to return. The rate includes the wait for a molecule, so it can't exceed the collisions, and methods that all reach that limit may still differ on the barrier. Tunnelling, other conformers and a weakly bound molecule's free gliding are left out, so the spread isn't the whole error. These are single steps on an ideal face, and not rates of growth.", "celsius": [150, 250, 350], "pressures_Pa": {"precursor": 10, "inhibitor": 100, "co-reactant": 100}}, "surfaces": {"TiN(100)": {"is": "bare TiN(100)", "work_function_eV": {"r²SCAN+rVV10": 2.78}}, "Al₂O₃": {"is": "amorphous Al₂O₃ with 7.2 OH per nm²", "note": "This is one patch of 1.1 nm² of one glass, whose sites differ from each other and from other patches'.", "slab's_band_edges_from_the_vacuum_eV": {"r²SCAN+rVV10": {"highest_filled": -6.72, "lowest_empty": -2.13}, "HSE06-D3(BJ)": {"highest_filled": -7.6, "lowest_empty": -1.92}}}}, "precursor_on_the_clean_surfaces": {"TiN(100)": {"cell": "1.78 nm², 160 atoms before the gas, 3×3 k-points and 510 eV", "whole_molecule": {"held_by": "4 bonds between its N and the face's Ti and 1 bond between its Mo and the face's N", "shortest_distances_Å": {"its N to the face's Ti": 1.93, "its Mo to the face's N": 2.06}, "its_most_stretched_bond": "Mo–N, by 16%", "bader_charge_of_the_bound_molecule_e": -1.49, "binding_energy_eV": {"r²SCAN+rVV10": -4.38, "rev-vdW-DF2": -3.51, "optB88-vdW": -3.94, "spread": "0.87 eV (20%)"}, "vibrations": "calculated", "desorption": {"log10_prefactor_per_second_at_250_C": 24.7, "log10_rate_constant_per_second": {"r²SCAN+rVV10": [-26.5, -16.7, -10.1], "rev-vdW-DF2": [-16.2, -8.3, -3.0], "optB88-vdW": [-21.3, -12.5, -6.5], "spread": [10.3, 8.4, 7.1]}}}, "fastest_reaction_by_r²SCAN+rVV10_at_250_C": {"equation": "Mo(NtBu)₂(NMe₂)₂ → Mo(NtBu)₂(NMe₂)* + NMe₂*", "doubts": ["Some of these results are doubtful; see the notes after them."], "sort": "scission of its Mo–NMe₂ bond", "lengths_at_its_top_Å": {"Mo–N, parting": 3.7}, "bader_charge_of_the_gas's_atoms_at_its_end_e": -1.53, "reaction_energy_eV": {"r²SCAN+rVV10": -4.17, "rev-vdW-DF2": -3.3, "optB88-vdW": -3.75, "spread": "0.87 eV (21%)"}, "vibrations": "calculated", "log10_prefactor_per_second_at_250_C": 13.6, "notes_on_the_results": {"doubts": ["By r²SCAN+rVV10 at 250 °C its product mostly falls back, so its rate rests on the assumed further step, and would be higher if that is quicker."]}}, "other_reactions": [{"equation": "Mo(NtBu)₂(NMe₂)₂ → C₁₂H₂₉MoN₄* + H*, by C–H scission, with the H going to the face's N", "doubts": ["Some of these results are doubtful; see the notes after them."], "r²SCAN+rVV10": {"reaction_energy_eV": -2.49}, "notes_on_the_results": {"doubts": ["At 250 °C its product mostly falls back.", "Its product is only a shoulder just past the saddle, and no settled form of it was found."]}}]}, "Al₂O₃": {"cell": "2.22 nm², 222 atoms before the gas, 1×1 k-points and 540 eV", "doubts": ["Some of these results are doubtful; see the notes after them."], "whole_molecule": {"held_by": "1 bond between its N and the face's Al, 1 bond between its Mo and the face's O and 2 hydrogen bonds between its N and the face's H", "shortest_distances_Å": {"its N to the face's Al": 1.97, "its Mo to the face's O": 2.08, "its N to the face's H": 1.49}, "its_most_stretched_bond": "Mo–N, by 13%", "bader_charge_of_the_bound_molecule_e": 0.0, "binding_energy_eV": {"r²SCAN+rVV10": -1.76, "rev-vdW-DF2": -1.32, "optB88-vdW": -1.71, "HSE06-D3(BJ)": -1.75, "ωB97M-V": -1.79, "spread": "0.47 eV (27%)"}, "vibrations": "calculated", "desorption": {"log10_prefactor_per_second_at_250_C": 24.6, "log10_rate_constant_per_second": {"r²SCAN+rVV10": [4.5, 8.3, 10.9], "rev-vdW-DF2": [9.7, 12.3, 12.8], "optB88-vdW": [5.0, 8.7, 11.3], "HSE06-D3(BJ)": [4.5, 8.3, 10.9], "ωB97M-V": [4.1, 8.0, 10.7], "spread": [4.3, 2.1]}}}, "fastest_reaction_by_r²SCAN+rVV10_at_250_C": {"equation": "O–H* + Mo(NtBu)₂(NMe₂)₂ → O–Mo(NtBu)₂(NMe₂)* + HNMe₂ (one of its paths)", "doubts": ["Some of these results are doubtful; see the notes after them."], "sort": "exchange of its NMe₂ with the face's O–H", "lengths_at_its_top_Å": {"O–H, parting": 1.17, "H–N, forming": 1.35, "Mo–O, forming": 2.63}, "reaction_energy_with_the_by_product_in_the_gas_eV": {"r²SCAN+rVV10": -0.85, "rev-vdW-DF2": -0.6, "optB88-vdW": -0.92, "HSE06-D3(BJ)": -1.03, "ωB97M-V": -0.97, "spread": "0.43 eV (51%)"}, "the_same_with_the_product_settled_to_a_lower_form_which_the_rates_do_not_use_eV": {"r²SCAN+rVV10": -1.72, "rev-vdW-DF2": -1.39, "optB88-vdW": -1.73, "HSE06-D3(BJ)": -1.85, "ωB97M-V": -1.95, "spread": "0.56 eV (33%)"}, "desorption_barrier_of_the_by_product_eV": {"r²SCAN+rVV10": 1.52, "rev-vdW-DF2": 1.4, "optB88-vdW": 1.54, "HSE06-D3(BJ)": 1.38, "ωB97M-V": 1.65, "spread": "0.27 eV (18%)"}, "vibrations": "calculated", "log10_prefactor_per_second_at_250_C": 15.0, "notes_on_the_results": {"doubts": ["Another proposed path, which might be lower, came to nothing in DFT."]}}, "other_reactions": [{"equation": "O–H* + Mo(NtBu)₂(NMe₂)₂ → O–Mo(NtBu)(NHtBu)(NMe₂)₂*", "doubts": ["Some of these results are doubtful; see the notes after them."], "r²SCAN+rVV10": {"earlier_saddle_on_the_way_to_the_bound_molecule_eV": -1.51, "reaction_energy_eV": -1.77}, "notes_on_the_results": {"doubts": ["At 250 °C its product mostly falls back.", "Its product is only a shoulder just past the saddle, and no settled form of it was found.", "Its path starts from a form in which a proton has moved. The one way there that DFT traced has a saddle above the rest of its path, at about -1.51 eV in r²SCAN+rVV10. The bound molecule lies behind that too, so it counts in the rate from the gas, but not in the barrier from there. Another way might be lower."]}}, {"equation": "O–H* + Mo(NtBu)₂(NMe₂)₂ → O–Mo(NtBu)₂(NMe₂)* + HNMe₂ (one of its paths)", "doubts": ["Some of these results are doubtful; see the notes after them."], "r²SCAN+rVV10": {"reaction_energy_with_the_by_product_in_the_gas_eV": -0.19, "the_same_with_the_product_settled_to_a_lower_form_which_the_rates_do_not_use_eV": -1.03}, "notes_on_the_results": {"doubts": ["No barrier was found.", "Its rate has the by-product leave before the product takes its settled form. If the two go together, the reaction may last more readily than its rate says, by up to 2.6 decades in r²SCAN+rVV10 at 250 °C."]}}], "notes_on_the_results": {"doubts": ["One of the face's protons moved to, or well towards, another atom under the bound molecule. The binding includes that, and no barrier to it was searched for.", "D3's coefficients for Mo switch near these structures, by a step of about 0.13 eV for each such atom, so HSE06-D3(BJ)'s values are less sure."]}}}, "inhibitor_on_the_clean_surfaces": {"TiN(100)": {"cell": "1.16 nm², 104 atoms before the gas, 3×3 k-points and 540 eV", "whole_molecule": {"held_by": "1 bond between its O and the face's Ti and 1 hydrogen bond between its H and the face's N", "shortest_distances_Å": {"its O to the face's Ti": 2.28, "its H to the face's N": 2.18}, "bader_charge_of_the_bound_molecule_e": -0.03, "binding_energy_eV": {"r²SCAN+rVV10": -0.9, "rev-vdW-DF2": -0.77, "optB88-vdW": -0.86, "spread": "0.13 eV (14%)"}, "vibrations": "calculated", "desorption": {"log10_prefactor_per_second_at_250_C": 16.7, "log10_rate_constant_per_second": {"r²SCAN+rVV10": [7.2, 9.0, 10.2], "rev-vdW-DF2": [8.7, 10.2, 11.2], "optB88-vdW": [7.6, 9.4, 10.5], "spread": [1.5, 1.2, 1.0]}}}, "fastest_reaction_by_r²SCAN+rVV10_at_250_C": {"equation": "EtOH → OEt* + H*, by O–H scission, with the H going to the face's N", "doubts": ["Some of these results are doubtful; see the notes after them."], "sort": "scission of its O–H bond at the face's N", "lengths_at_its_top_Å": {"O–H, parting": 1.27, "H–N, forming": 1.26}, "bader_charge_of_the_gas's_atoms_at_its_end_e": -0.27, "reaction_energy_eV": {"r²SCAN+rVV10": -0.86, "rev-vdW-DF2": -0.66, "optB88-vdW": -0.77, "spread": "0.20 eV (23%)"}, "vibrations": "calculated", "log10_prefactor_per_second_at_250_C": 12.6, "notes_on_the_results": {"doubts": ["By r²SCAN+rVV10 at 250 °C its H could return within a second, so its rate holds only if that H is carried off."]}}, "other_reactions": [{"equation": "EtOH → C₂H₅O* + H*, by C–H scission, with the H going to the face's N", "r²SCAN+rVV10": {"reaction_energy_eV": 0.15}, "notes_on_the_results": {"doubts": ["At 250 °C its product mostly falls back."]}}, {"equation": "EtOH → C₂H₅O* + H*, by C–H scission, on the face's metal atoms", "r²SCAN+rVV10": {"reaction_energy_eV": -0.38}}]}, "Al₂O₃": {"cell": "1.11 nm², 111 atoms before the gas, 1×1 k-points and 540 eV", "whole_molecule": {"held_by": "1 bond between its O and the face's Al", "shortest_distances_Å": {"its O to the face's Al": 1.98}, "bader_charge_of_the_bound_molecule_e": 0.0, "binding_energy_eV": {"r²SCAN+rVV10": -1.18, "rev-vdW-DF2": -1.04, "optB88-vdW": -1.17, "HSE06-D3(BJ)": -1.09, "ωB97M-V": -1.19, "spread": "0.15 eV (13%)"}, "vibrations": "calculated", "desorption": {"log10_prefactor_per_second_at_250_C": 17.2, "log10_rate_constant_per_second": {"r²SCAN+rVV10": [4.7, 7.1, 8.7], "rev-vdW-DF2": [6.4, 8.5, 9.9], "optB88-vdW": [4.7, 7.2, 8.8], "HSE06-D3(BJ)": [5.7, 7.9, 9.4], "ωB97M-V": [4.5, 6.9, 8.6], "spread": [1.9, 1.6, 1.3]}}}, "fastest_reaction_by_r²SCAN+rVV10_at_250_C": {"equation": "OH* + EtOH → OEt* + H₂O", "sort": "condensation of its O–H with the face's O–H group", "lengths_at_its_top_Å": {"O–H, parting": 1.15, "H–O, forming": 1.29, "Al–O, forming": 1.87}, "desorption_barrier_of_the_by_product_eV": {"r²SCAN+rVV10": 0.51, "rev-vdW-DF2": 0.41, "optB88-vdW": 0.46, "HSE06-D3(BJ)": 0.42, "ωB97M-V": 0.49, "spread": "0.10 eV (20%)"}, "vibrations": "calculated", "log10_prefactor_per_second_at_250_C": 12.7}, "other_reactions": [{"equation": "EtOH → OEt* + H*, by O–H scission", "doubts": ["Some of these results are doubtful; see the notes after them."], "r²SCAN+rVV10": {"reaction_energy_eV": -0.61}, "notes_on_the_results": {"doubts": ["At 250 °C its product mostly falls back.", "Its product is only a shoulder just past the saddle, and no settled form of it was found."]}}]}}, "inhibitor_layers": {"TiN(100)": {"form": "a layer of C₂H₅O from EtOH, held by O–Ti bonds (EtOH → C₂H₅O* + ½ H₂)", "molecules_in_the_cell": 12, "molecules_per_nm2": 6.7, "bonds_to_the_face": {"O–Ti": {"for_each_molecule": 1.0, "mean_Å": 1.82}}, "share_of_the_face_hidden_from_above": 0.98, "widest_opening_from_above_Å": 0.5, "energy_of_adding_the_first_eV": {"r²SCAN+rVV10": -1.43, "rev-vdW-DF2": -1.22, "optB88-vdW": -1.38, "spread": "0.21 eV (15%)"}, "loss_by_heat": {"equation": "C₂H₅O* → C₂H₅* + O*", "doubts": ["Some of these results are doubtful; see the notes after them."], "reaction_energy_eV": {"r²SCAN+rVV10": 0.72, "rev-vdW-DF2": 0.97, "optB88-vdW": 0.84, "spread": "0.25 eV (35%)"}, "vibrations": "calculated and estimated", "log10_rate_of_crossing_its_top_per_molecule_per_second": {"r²SCAN+rVV10": [-9.0, -4.7, -1.7], "rev-vdW-DF2": [-9.2, -4.8, -1.8], "optB88-vdW": [-8.1, -3.9, -1.1], "spread": [1.1, 0.9, 0.7]}, "notes_on_the_results": {"doubts": ["By r²SCAN+rVV10 at 250 °C its product mostly falls back, so its rate of crossing is an upper limit on its decomposing by this path.", "In C₂H₅O* → C₂H₅* + O* nothing was followed to the gas. Its products lie where the path ended, which may be far above their lowest places. So the molecule may decompose nearly as fast as it crosses that top."]}}, "loss_by_H₂": {"equation": "C₂H₅O* + H₂ → EtOH + H*", "note": "In r²SCAN+rVV10 its top is crossed far faster than this, and the rate is set by the escape of what leaves.", "reaction_energy_with_the_by_product_adsorbed_eV": {"r²SCAN+rVV10": 0.4, "rev-vdW-DF2": 0.48, "optB88-vdW": 0.53, "spread": "0.13 eV (32%)"}, "reaction_energy_with_the_by_product_in_the_gas_eV": {"r²SCAN+rVV10": 2.13, "rev-vdW-DF2": 2.01, "optB88-vdW": 2.23, "spread": "0.22 eV (10%)"}, "vibrations": "calculated", "log10_rate_per_molecule_per_second": {"rev-vdW-DF2": [-15.9, -11.3, -8.1], "optB88-vdW": [-18.5, -13.4, -9.9]}}}, "Al₂O₃": {"form": "a layer of C₂H₅O from EtOH, held by O–Al bonds, in place of some of the face's OH (EtOH + OH* → C₂H₅O* + H₂O)", "molecules_in_the_cell": 6, "bonds_to_the_face": {"O–Al": {"for_each_molecule": 1.5, "mean_Å": 1.82}}, "hydrogen_bonds": {"the face's O–H to its O": {"for_each_molecule": 0.3, "mean_Å": 2.09}}, "share_of_the_face_hidden_from_above": 0.85, "widest_opening_from_above_Å": 1.3, "widest_opening_with_one_missing_Å": 3.6, "face's_protons_left_in_the_cell": {"O–H": 2}, "energy_of_adding_the_first_eV": {"r²SCAN+rVV10": -0.21, "rev-vdW-DF2": -0.22, "optB88-vdW": -0.29, "HSE06-D3(BJ)": -0.25, "ωB97M-V": -0.25, "spread": "0.08 eV (38%)"}, "loss_by_heat": {"equation": "C₂H₅O* + H* → EtOH", "doubts": ["Some of these results are doubtful; see the notes after them."], "reaction_energy_with_the_by_product_in_the_gas_eV": {"r²SCAN+rVV10": 0.92, "rev-vdW-DF2": 0.75, "optB88-vdW": 0.88, "HSE06-D3(BJ)": 0.94, "ωB97M-V": 0.9, "spread": "0.19 eV (21%)"}, "vibrations": "calculated", "log10_rate_per_molecule_per_second": {"r²SCAN+rVV10": [7.3, 9.1, 10.3], "rev-vdW-DF2": [9.2, 10.6, 11.3], "optB88-vdW": [7.6, 9.3, 10.5], "HSE06-D3(BJ)": [7.1, 9.0, 10.2], "ωB97M-V": [7.3, 9.1, 10.1], "spread": [2.1, 1.6, 1.2]}, "notes_on_the_results": {"doubts": ["The step C₂H₅O* + H* → EtOH uses up a cell's 2 remaining acidic H, so by itself it can take at most 2 of its 6 molecules, and only thins the layer.", "The layer is crowded, in that its weakest molecule gains 0.3 eV less than a lone one in r²SCAN+rVV10. Any one molecule's loss can relieve that, so a fast loss may only thin the layer."]}}, "loss_by_H₂": {"equation": "C₂H₅O* + H₂ → EtOH + H*", "doubts": ["Some of these results are doubtful; see the notes after them."], "reaction_energy_with_the_by_product_in_the_gas_eV": {"r²SCAN+rVV10": 2.09, "rev-vdW-DF2": 1.94, "optB88-vdW": 2.14, "HSE06-D3(BJ)": 1.91, "ωB97M-V": 2.12, "spread": "0.23 eV (11%)"}, "vibrations": "calculated", "log10_rate_per_molecule_per_second": {"r²SCAN+rVV10": [-16.8, -12.0, -8.8], "rev-vdW-DF2": [-15.0, -10.7, -8.2], "optB88-vdW": [-17.3, -12.4, -9.2], "HSE06-D3(BJ)": [-14.8, -10.9, -8.5], "ωB97M-V": [-17.1, -12.5, -9.8], "spread": [1.8, 1.6]}, "notes_on_the_results": {"doubts": ["The layer is crowded, in that its weakest molecule gains 0.3 eV less than a lone one in r²SCAN+rVV10. Any one molecule's loss can relieve that, so a fast loss may only thin the layer."]}}}}, "precursor_on_a_full_layer": {"TiN(100)": {"cell": "1.78 nm², with 256 atoms in the slab and its layer, 2×2 k-points and a cutoff of 540 eV", "not_searched": ["The clean face's reaction Mo(NtBu)₂(NMe₂)₂ → C₁₂H₂₉MoN₄* + H*, by C–H scission, with the H going to the face's N wasn't searched here."], "whole_molecule": {"held_by": "no bond or hydrogen bond, going by distances", "shortest_distances_Å": {"its H to an inhibitor's H": 2.3}, "height_of_its_Mo_above_the_undisturbed_layer's_highest_heavy_atom_Å": 4.6, "bader_charge_of_the_bound_molecule_e": 0.01, "binding_energy_eV": {"r²SCAN+rVV10": -0.65, "rev-vdW-DF2": -0.56, "optB88-vdW": -0.87, "spread": "0.31 eV (48%)"}, "vibrations": "estimated", "desorption": {"log10_rate_constant_per_second": {"r²SCAN+rVV10": ["at once", "at once", "at once"], "rev-vdW-DF2": ["at once", "at once", "at once"], "optB88-vdW": [10.7, 12.4, "at once"]}}}}, "Al₂O₃": {"note": "These take the layer as given, though r²SCAN+rVV10 doesn't show it to stay at 150 or 250 or 350 °C.", "cell": "1.11 nm², with 147 atoms in the slab and its layer, 1×1 k-points and a cutoff of 540 eV", "doubts": ["Some of these results are doubtful; see the notes after them."], "not_searched": ["The clean face's reaction O–H* + Mo(NtBu)₂(NMe₂)₂ → O–Mo(NtBu)(NHtBu)(NMe₂)₂* wasn't searched here."], "whole_molecule": {"held_by": "no bond or hydrogen bond, going by distances", "shortest_distances_Å": {"its H to an inhibitor's H": 2.17}, "bader_charge_of_the_bound_molecule_e": 0.01, "binding_energy_eV": {"r²SCAN+rVV10": -0.84, "rev-vdW-DF2": -0.78, "optB88-vdW": -1.2, "HSE06-D3(BJ)": -0.88, "ωB97M-V": -0.96, "spread": "0.42 eV (50%)"}, "vibrations": "estimated", "desorption": {"log10_prefactor_per_second_at_250_C": 19.7, "log10_rate_constant_per_second": {"r²SCAN+rVV10": [11.0, 12.7, "at once"], "rev-vdW-DF2": [11.8, "at once", "at once"], "optB88-vdW": [6.7, 9.2, 10.9], "HSE06-D3(BJ)": [10.6, 12.4, "at once"], "ωB97M-V": [9.6, 11.5, 12.8], "spread": [5.1, null, null]}}}, "other_reactions": [{"doubts": ["Some of these results are doubtful; see the notes after them."], "r²SCAN+rVV10": {"reaction_energy_with_the_by_product_in_the_gas_eV": 1.22}, "notes_on_the_results": {"doubts": ["Its saddle wasn't followed down to the reactants and the products.", "The search drew one of the face's own O atoms 2.7 Å up, and the energies include that. No barrier to that was calculated.", "The search drew one of the face's own O atoms 2.9 Å up in the products, and the energies include that. No barrier to that was calculated.", "Other bonds changed too, or an inhibitor was pushed up, and the energies include that."]}}], "notes_on_the_results": {"doubts": ["The bound precursor comes within 2.7 Å of its periodic image, so its energy includes that contact."]}}}, "precursor_on_a_layer_with_one_molecule_missing": {"TiN(100)": {"cell": "1.78 nm², with 248 atoms in the slab and its layer, 2×2 k-points and a cutoff of 540 eV", "not_searched": ["The clean face's reaction Mo(NtBu)₂(NMe₂)₂ → C₁₂H₂₉MoN₄* + H*, by C–H scission, with the H going to the face's N wasn't searched here."], "whole_molecule": {"held_by": "no bond or hydrogen bond, going by distances", "shortest_distances_Å": {"its H to an inhibitor's H": 2.09}, "height_of_its_Mo_above_the_undisturbed_layer's_highest_heavy_atom_Å": 3.1, "bader_charge_of_the_bound_molecule_e": 0.01, "binding_energy_eV": {"r²SCAN+rVV10": -0.71, "rev-vdW-DF2": -0.56, "optB88-vdW": -0.92, "spread": "0.36 eV (51%)"}, "vibrations": "estimated", "desorption": {"log10_rate_constant_per_second": {"r²SCAN+rVV10": [12.6, "at once", "at once"], "rev-vdW-DF2": ["at once", "at once", "at once"], "optB88-vdW": [10.1, 12.0, "at once"]}}}, "fastest_reaction_by_r²SCAN+rVV10_at_250_C": {"equation": "Mo(NtBu)₂(NMe₂)₂ → Mo(NtBu)₂(NMe₂)* + NMe₂*", "doubts": ["Some of these results are doubtful; see the notes after them."], "sort": "scission of its Mo–NMe₂ bond", "lengths_at_its_top_Å": {"Mo–N, parting": 2.87}, "reaction_energy_eV": {"r²SCAN+rVV10": 0.38, "rev-vdW-DF2": 0.84, "optB88-vdW": 0.34, "spread": "0.50 eV (132%)"}, "vibrations": "estimated", "log10_prefactor_per_second_at_250_C": 10.0, "notes_on_the_results": {"doubts": ["By r²SCAN+rVV10 at 250 °C its product mostly falls back, so its rate rests on the assumed further step, and would be higher if that is quicker.", "Its product has a MoC₁₀H₂₄N₃ with no bond to the face or the layer. Whether that would stay wasn't calculated."]}}}, "Al₂O₃": {"note": "These take the layer as given, though r²SCAN+rVV10 doesn't show it to stay at 150 or 250 or 350 °C.", "cell": "1.11 nm², with 141 atoms in the slab and its layer, 1×1 k-points and a cutoff of 540 eV", "doubts": ["Some of these results are doubtful; see the notes after them."], "not_searched": ["The clean face's reaction O–H* + Mo(NtBu)₂(NMe₂)₂ → O–Mo(NtBu)(NHtBu)(NMe₂)₂* wasn't searched here."], "whole_molecule": {"held_by": "no bond or hydrogen bond, going by distances", "shortest_distances_Å": {"its H to the face's Al": 2.65}, "height_of_its_Mo_above_the_undisturbed_layer's_highest_heavy_atom_Å": 1.8, "bader_charge_of_the_bound_molecule_e": 0.01, "binding_energy_eV": {"r²SCAN+rVV10": -1.01, "rev-vdW-DF2": -0.89, "optB88-vdW": -1.38, "HSE06-D3(BJ)": -1.11, "ωB97M-V": -1.17, "spread": "0.49 eV (49%)"}, "vibrations": "estimated", "desorption": {"log10_prefactor_per_second_at_250_C": 19.7, "log10_rate_constant_per_second": {"r²SCAN+rVV10": [9.0, 11.1, 12.5], "rev-vdW-DF2": [10.4, 12.2, "at once"], "optB88-vdW": [4.6, 7.5, 9.4], "HSE06-D3(BJ)": [7.9, 10.1, 11.7], "ωB97M-V": [7.1, 9.5, 11.1], "spread": [5.8, 4.7, null]}}}, "notes_on_the_results": {"doubts": ["The bound precursor comes within 2.4 Å of its periodic image, so its energy includes that contact."]}}}, "comparison": {"about": "These are calculated steps on ideal slabs, and no forecast of whether or where a film grows, even where the methods agree. A rule that we built on such steps called 22 of 50 published cases of selective deposition rightly (44%), where always saying “no selectivity” gets 25. What follows comes from the same states as the rates above. The precursor's uptake is how often an empty site gains it for at least a second. Where the bound molecule stays that long, every collision is assumed to count, less any that a calculated saddle before that state turns back. Otherwise it's the collisions times the chance of its likeliest reaction that leaves its central atom there. It has a range where a product can fall back or carry that atom off, or where the whole molecule, if it ignored its neighbours, would fill most sites but leaves within a second, as the further step that uses that state up takes a second or no time. Where r²SCAN+rVV10 has a by-product leave within that second, its calculated exit is the further step, and gives no range. By our own criterion the inhibitor stays where a lone molecule takes the layer's form within 100 s at 100 Pa, and then can't return to the gas within a second. A form that loses an H to a metal, or an acidic one to a bare metallic nitride's N or a metal's adsorbed O (whose hop to the metal is assumed), stays instead unless it's over 0.2 eV uphill in free energy, with that H adsorbed or gone as H₂ at 0.1 Pa, and always where we lack the H's energy. The layer is then taken to be complete, unless heat removes one of its molecules, or takes one over the top of a scission on a metal (other than a β hydrogen's), within a second, which may only thin it, and the precursor then has no rate. Nor has it where a form that wouldn't last crosses such a top, or loses one of two fragments other than H, sooner than it returns to the gas. Otherwise, where no form stays the surface is taken to be clean, though a few molecules may still break there, and where only another form does, whose layer wasn't calculated, the precursor has no rate. A layer is full by our own cut-off on what a further molecule gains, and a missing molecule's site is as it was before the inhibitor came. Further bonds, cross-links and reactions of a molecule's leftover ligands are left out, and only a few sorts of loss were searched. A form that has given off a by-product is assumed not to return, though on a hydroxylated oxide it might, by taking a neighbouring OH's proton.", "the_inhibitor's_fate": {"TiN(100)": {"r²SCAN+rVV10": ["stays", "stays", "stays"], "rev-vdW-DF2": ["stays", "stays", "stays"], "optB88-vdW": ["stays", "stays", "stays"]}, "Al₂O₃": {"r²SCAN+rVV10": ["is thinned by heat", "is thinned by heat", "is thinned by heat"], "rev-vdW-DF2": ["is thinned by heat", "is thinned by heat", "is thinned by heat"], "optB88-vdW": ["is thinned by heat", "is thinned by heat", "is thinned by heat"], "HSE06-D3(BJ)": ["is thinned by heat", "is thinned by heat", "is thinned by heat"], "ωB97M-V": ["is thinned by heat", "is thinned by heat", "is thinned by heat"]}}, "log10_of_the_precursor's_uptake_on_TiN(100)_over_that_on_Al₂O₃": {"without the inhibitor": {"r²SCAN+rVV10": [0.0, 0.0, 0.6], "rev-vdW-DF2": [0.2, "0.3 to 1.6", "1.8 to 2.8"], "optB88-vdW": [0.0, 0.0, 0.2], "spread": [0.2, 1.6]}}, "at_250_C": {"the inhibitor": "By r²SCAN+rVV10, on TiN(100) the inhibitor stays, and on Al₂O₃ it is thinned by heat. On TiN(100) the layer's form lasts only if the H that it loses is carried off. On Al₂O₃ heat removes a better-held molecule of the layer in about 10^-9 s (C₂H₅O* + H* → EtOH, +0.9 eV), but that uses up the acidic H, and so only thins it. What that leaves can differ from the calculated gap.", "without the inhibitor": "By r²SCAN+rVV10, on TiN(100) the precursor binds by 4.4 eV and stays, and is assumed to be taken up at every collision, which is an upper limit, as any barrier on its way in is left out. On Al₂O₃ the precursor is taken up by reacting (O–H* + Mo(NtBu)₂(NMe₂)₂ → O–Mo(NtBu)₂(NMe₂)* + HNMe₂ (one of its paths)), at about 10^4 s⁻¹. Its calculated uptake is within tenfold on the two by r²SCAN+rVV10 and optB88-vdW, but left undecided between the two by rev-vdW-DF2. It's over 1 s⁻¹ on both by all 3 methods."}}}